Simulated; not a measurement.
{"formula": "GdRe4Si2", "space_group": "Pnnm", "property": "phonon spectrum", "method": {"name": "harmonic phonons by finite displacements in r²SCAN", "program": "The DFT code for the forces and phonopy 4.13 for the interpolation, with our own scripts for the force constants and sums", "known_error": "In our tests on crystals that r²SCAN makes magnetic metals, the highest optical frequency at Γ, without any longitudinal shift, was typically 4% from the measured one and at worst 19% (12 crystals), but it gave a stable ferromagnet (hcp Co) a large imaginary mode in two programs."}, "notes": ["The force constants are from frozen waves at 12 distinct wavevectors, on a superlattice that is at least 14 Å across.", "The k-mesh stands for a supercell 41 Å across, and not the 48 or more that we aim at in a metal, to keep within our limits on one calculation's memory and time.", "Its magnetic state has less symmetry than its space group, as has any distortion that comes with it, which can split modes, and where it makes two kinds of one named point, the softer is listed.", "The electrons are smeared by 0.15 eV, which weakens any anomaly that comes from the Fermi surface.", "The sums over the modes are given whether or not the crystal survives to each temperature, and leave out anharmonicity, thermal expansion, the electrons' part and the spins' part.", "The k-points can move a metal's low modes far: in our tests a denser mesh raised one by half in one metal, and made a large imaginary one real in another.", "An instability that the Fermi surface causes between the calculated wavevectors could be missed, as could a weak one to a uniform strain.", "The Debye temperature is that of a Debye spectrum with the same mean frequency, and can lie far from the usual one, which rests on the sound waves.", "The dispersion's lines are in the reciprocal axes of the conventional cell, and run from Γ up to the wave that doubles the primitive cell. A point with * is interpolated, which is least sure for the lowest branches, and can make a real mode imaginary. The moments make some equivalent directions unlike. Each line is only one of those, and its indices don't say which.", "Wavevectors q are in the reciprocal axes of the conventional cell.", "The values leave out spin–orbit coupling.", "The remaining notes are on the crystal's structure and ground state.", "r²SCAN can choose the wrong magnetic order in a metal."], "caution": "The crystal's structure or ground state is in some doubt; see the notes after the results.", "values": {"has_imaginary_modes": false, "highest_frequency_cm-1": 434, "optical_frequencies_at_gamma_cm-1": [95, 105, 108, 109, 112, 119, 120, 124, 131, 133, 136, 138, 143, 146, 158, 159, 161, 167, 171, 172, 173, 177, 184, 185, 192, 202, 225, 307, 317, 317, 320, 398, 399, 402, 405, 426, 429, 430, 431], "frequencies_at_zone_boundary_cm-1": {"q = (1/2, 1/2, 0)": [62, 62, 80, 80, 85, 85, 91, 91, 127, 127, 128, 128, 140, 140, 143, 143, 143, 143, 155, 155, 174, 174, 176, 176, 184, 184, 187, 187, 206, 206, 305, 305, 322, 322, 401, 401, 401, 401, 425, 425, 432, 432], "q = (0, 1/2, 0)": [63, 63, 67, 67, 101, 101, 106, 106, 116, 116, 120, 120, 131, 131, 143, 143, 150, 150, 157, 157, 162, 162, 178, 178, 181, 181, 190, 190, 215, 215, 310, 310, 319, 319, 399, 399, 403, 403, 428, 428, 431, 431], "q = (1/2, 0, 0)": [71, 71, 72, 72, 97, 97, 104, 104, 110, 110, 118, 118, 133, 133, 139, 139, 147, 147, 158, 158, 173, 173, 181, 181, 184, 184, 188, 188, 208, 208, 310, 310, 319, 319, 398, 398, 404, 404, 428, 428, 432, 432], "q = (1/2, 1/2, 1/2)": [85, 85, 87, 87, 94, 94, 117, 117, 128, 128, 136, 136, 138, 138, 144, 144, 153, 153, 156, 156, 161, 161, 179, 179, 182, 182, 192, 192, 195, 195, 315, 315, 317, 317, 408, 408, 412, 412, 426, 426, 434, 434], "q = (1/2, 0, 1/2)": [86, 86, 92, 92, 98, 98, 113, 113, 118, 118, 130, 130, 137, 137, 148, 148, 154, 154, 157, 157, 160, 160, 179, 179, 187, 187, 191, 191, 196, 196, 310, 310, 321, 321, 410, 410, 411, 411, 431, 431, 431, 431], "q = (0, 1/2, 1/2)": [87, 88, 102, 102, 110, 110, 116, 116, 119, 119, 124, 124, 133, 133, 144, 144, 147, 147, 156, 156, 167, 168, 178, 178, 182, 182, 187, 187, 196, 196, 312, 312, 320, 320, 405, 405, 414, 414, 428, 428, 432, 432], "q = (0, 0, 1/2)": [90, 90, 92, 92, 110, 110, 113, 113, 114, 114, 134, 134, 140, 140, 147, 147, 148, 148, 151, 151, 158, 158, 177, 177, 181, 181, 195, 195, 196, 196, 316, 316, 317, 317, 408, 408, 412, 412, 428, 428, 432, 432]}, "dispersion_cm-1": {"(ζ, 0, 0)": {"ζ = 0": [0, 0, 0, 95, 105, 108, 109, 112, 119, 120, 124, 131, 133, 136, 138, 143, 146, 158, 159, 161, 167, 171, 172, 173, 177, 184, 185, 192, 202, 225, 307, 317, 317, 320, 398, 399, 402, 405, 426, 429, 430, 431], "ζ = 1/4*": [37, 38, 53, 90, 94, 107, 108, 110, 118, 119, 121, 125, 129, 131, 139, 141, 153, 156, 159, 160, 165, 166, 176, 177, 184, 185, 191, 192, 197, 221, 307, 314, 318, 320, 398, 399, 403, 405, 427, 429, 431, 431], "ζ = 1/2": [71, 71, 72, 72, 97, 97, 104, 104, 110, 110, 118, 118, 133, 133, 139, 139, 147, 147, 158, 158, 173, 173, 181, 181, 184, 184, 188, 188, 208, 208, 310, 310, 319, 319, 398, 398, 404, 404, 428, 428, 432, 432]}, "(0, ζ, 0)": {"ζ = 0": [0, 0, 0, 95, 105, 108, 109, 112, 119, 120, 124, 131, 133, 136, 138, 143, 146, 158, 159, 161, 167, 171, 172, 173, 177, 184, 185, 192, 202, 225, 307, 317, 317, 320, 398, 399, 402, 405, 426, 429, 430, 431], "ζ = 1/4*": [32, 36, 54, 87, 95, 107, 107, 108, 115, 120, 125, 126, 136, 140, 143, 144, 147, 149, 149, 156, 168, 172, 173, 176, 178, 186, 188, 189, 206, 222, 307, 315, 318, 320, 398, 401, 401, 405, 427, 429, 430, 431], "ζ = 1/2": [63, 63, 67, 67, 101, 101, 106, 106, 116, 116, 120, 120, 131, 131, 143, 143, 150, 150, 157, 157, 162, 162, 178, 178, 181, 181, 190, 190, 215, 215, 310, 310, 319, 319, 399, 399, 403, 403, 428, 428, 431, 431]}, "(0, 0, ζ)": {"ζ = 0": [0, 0, 0, 95, 105, 108, 109, 112, 119, 120, 124, 131, 133, 136, 138, 143, 146, 158, 159, 161, 167, 171, 172, 173, 177, 184, 185, 192, 202, 225, 307, 317, 317, 320, 398, 399, 402, 405, 426, 429, 430, 431], "ζ = 1/4*": [59, 60, 91, 92, 100, 107, 109, 115, 120, 121, 128, 135, 135, 137, 141, 144, 144, 152, 156, 159, 160, 169, 175, 176, 177, 177, 190, 193, 197, 213, 310, 314, 315, 319, 405, 405, 407, 408, 426, 430, 431, 431], "ζ = 1/2": [90, 90, 92, 92, 110, 110, 113, 113, 114, 114, 134, 134, 140, 140, 147, 147, 148, 148, 151, 151, 158, 158, 177, 177, 181, 181, 195, 195, 196, 196, 316, 316, 317, 317, 408, 408, 412, 412, 428, 428, 432, 432]}}, "density_of_states": {"bin_width_cm-1": 25, "percent_of_modes": [0, 1, 2, 9, 12, 16, 14, 14, 3, 0, 0, 0, 10, 0, 0, 1, 9, 10]}, "mean_frequency_cm-1": 210, "mean_frequency_by_element_cm-1": {"Gd": 118, "Re": 155, "Si": 366}, "debye_temperature_of_the_mean_frequency_K": 403, "widest_gap_cm-1": 80, "branch_groups": [{"branches": 30, "range_cm-1": [0, 225], "kinetic_energy_percent": {"Re": 78, "Gd": 20}}, {"branches": 4, "range_cm-1": [305, 322], "kinetic_energy_percent": {"Si": 93}}, {"branches": 4, "range_cm-1": [398, 414], "kinetic_energy_percent": {"Si": 94}}, {"branches": 4, "range_cm-1": [425, 434], "kinetic_energy_percent": {"Si": 93}}], "zero_point_energy_meV_per_atom": 39.1, "vibrational_free_energy_meV_per_atom": {"50 K": 39, "100 K": 36, "200 K": 20, "298 K": -6, "600 K": -127, "1000 K": -347}, "vibrational_entropy_J_per_K_mol_atoms": {"50 K": 2.4, "100 K": 9.2, "200 K": 21.1, "298 K": 29.6, "600 K": 46.1, "1000 K": 58.6}, "isochoric_heat_capacity_J_per_K_mol_atoms": {"50 K": 5.9, "100 K": 13.7, "200 K": 20.2, "298 K": 22.5, "600 K": 24.3, "1000 K": 24.7}, "isochoric_specific_heat_at_298_K_J_per_g_K": 0.164, "mean_on_site_force_constant_N_per_m": {"Gd": 145, "Re": 298, "Si": 233}, "rms_displacement_along_one_axis_at_298_K_Å": {"Gd": 0.066, "Re": 0.052, "Si": 0.062}, "rms_displacement_along_one_axis_at_0_K_Å": {"Gd": 0.031, "Re": 0.026, "Si": 0.043}, "rms_displacement_by_axis_at_298_K_Å": {"Gd": {"a": 0.064, "b": 0.059, "c": 0.075}, "Re": {"a": 0.056, "b": 0.051, "c": 0.047}, "Si": {"a": 0.066, "b": 0.063, "c": 0.058}}}, "structure": {"cell": {"a": 7.13, "b": 7.614, "c": 4.144}, "sites": [["Gd", "2a", 0, 0, 0], ["Re", "4g", 0.1541, 0.3946, 0], ["Re", "4g", 0.4193, 0.1598, 0], ["Si", "4g", 0.2763, 0.6952, 0]], "relaxed_in": "r²SCAN", "starting_structure": "a calculated one from the Materials Project"}, "ground_state": {"method": "r²SCAN", "program": "dft", "energy_above_hull_meV_per_atom": 0, "magnetic_order": "antiferromagnetic", "kind_of_order_is_decided_in_this_method": false}, "notes_on_the_results": {"notes": ["The zone's boundary is listed only where a wave doubles the cell. The softest mode there has 97% of its kinetic energy on Re. Re moves furthest.", "The forces are those of its calculated antiferromagnetic order at 0 K.", "The remaining notes are on the crystal's structure and ground state.", "The crystal's relaxation began in space group P4_2/mnm with 14 atoms in the primitive cell, and didn't keep that symmetry.", "The magnetic order is undecided, since the lowest states are too close to rank with confidence.", "The pattern of the opposed spins is in doubt, since the order that was lowest in rougher runs seems to lack a change of structure by which the ground state gained."]}, "run_times": {"this_property": ["r²SCAN single point, 149 runs (spin-polarised): from 40 s (28 atoms, 128 k-points) to 15 min (56 atoms, 64 k-points) on 16 vCPUs, summing to 13 h.", "phonopy, phonon spectrum and thermal properties from given force constants (14 atoms): 2 s on 4 vCPUs (Intel Xeon).", "phonopy, phonon density of states from given force constants (14 atoms): 2 s on 4 vCPUs (Intel Xeon).", "phonopy, phonon dispersion from given force constants (14 atoms): 2 s on 4 vCPUs (Intel Xeon).", "Together these used 212 vCPU-hours."]}}